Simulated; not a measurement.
{"formula": "AgRuF7", "space_group": "P2_1/c", "property": "orbital make-up of the electronic states", "method": {"name": "r²SCAN, with Löwdin's projections of the states", "program": "our DFT code", "known_error": "In our tests on 61 crystals, our DFT code and VASP agreed within 0.05 eV on a centre and 1 point on a share nine times in ten, but another choice of orbitals often changes a share by 10 to 60% of itself, and typically moves a centre by 0.1 eV, or by 0.3 for an early metal's d and 0.7 for a metal's p."}, "notes": ["Our DFT code projects the states on free atoms' orbitals, made orthogonal by Löwdin's method, and our own script averages over energy, so counts and shares are approximate.", "A shell's centre is the mean energy of the middle 80% of its filled states, over all its element's atoms, and its marks are the means around their 10% and 90% points. Its count includes its share of the bonds, so a formally empty shell has one too.", "What a shell has below the lowest energy that is counted, as in the 2s bands of N, O and F, is left out, so its count can be short.", "Energies are from the valence-band top, and states are counted down to −12 eV. A shell may have gaps between its marks, so its centre is a mean and needn't be a level. Weight in a distant band can pull a mark far out, and the centre too.", "The shares of the highest filled and the lowest empty state are means over any states that are degenerate with them. Those within 0.3 eV can differ, since a flatter band nearby can outweigh that state.", "The rest of the states lies in shells that aren't named, such as most elements' outer s, or in no orbital, as between the atoms. Most metals' empty p shells aren't projected on, so their neighbours' counts and shares take in part of that weight.", "The remaining notes are on the crystal's structure and ground state.", "r²SCAN can choose the wrong magnetic order, or give one to a crystal that really has none."], "caution": "The crystal's structure or ground state is in some doubt; see the notes after the results.", "structure": {"cell": {"a": 8.479, "b": 5.48, "c": 12.027, "beta": 112.41}, "sites": [["Ag", "4e", 0.1489, 0.1934, 0.2188], ["Ru", "4e", 0.2839, 0.6981, 0.0587], ["F", "4e", 0.023, 0.6088, 0.7369], ["F", "4e", 0.0485, 0.7491, 0.4988], ["F", "4e", 0.2518, 0.0882, 0.4734], ["F", "4e", 0.2684, 0.5238, 0.193], ["F", "4e", 0.3018, 0.6238, 0.4353], ["F", "4e", 0.313, -0.0092, 0.1519], ["F", "4e", 0.4823, 0.1527, 0.3749]], "relaxed_in": "r²SCAN", "starting_structure": "a calculated one from the Open Quantum Materials Database"}, "values": {"filled_shells": {"Ag 4d": {"electrons_per_atom": 9.3, "centre_eV": -2.17, "lower_mark_eV": -4.8, "upper_mark_eV": -0.7}, "Ru 4d": {"electrons_per_atom": 5.2, "centre_eV": -4.51, "lower_mark_eV": -6.6, "upper_mark_eV": -0.4}, "F 2p": {"electrons_per_atom": 5.5, "centre_eV": -3.36, "lower_mark_eV": -5.8, "upper_mark_eV": -1.3}}, "shares_within_0.3_eV_of_the_valence_band_top_percent": {"Ag 4d": 45, "F 2p": 42, "Ru 4d": 9, "the rest": 4}, "shares_within_0.3_eV_of_the_conduction_band_bottom_percent": {"Ag 4d": 57, "F 2p": 35, "Ru 4d": 3, "the rest": 4}, "shares_of_the_highest_filled_state_percent": {"Ag 4d": 52, "F 2p": 42, "Ru 4d": 1, "the rest": 5}, "shares_of_the_lowest_empty_state_percent": {"Ag 4d": 59, "F 2p": 33, "Ru 4d": 3, "the rest": 5}}, "ground_state": {"method": "r²SCAN", "program": "our DFT code", "energy_above_hull_meV_per_atom": 0, "magnetic_order": "antiferromagnetic"}, "notes_on_the_results": {"notes": ["The remaining notes are on the crystal's structure and ground state.", "Without a U, the gap in r²SCAN of a compound with moments on an open d shell can be several times too narrow.", "The ground state leaves out spin–orbit coupling, which is strong on Ru, and can change or remove the moments, and with them the order and any gap."]}, "run_times": {"this_property": ["Our DFT code, r²SCAN single point with density of states (36 atoms, 72 k-points, 350-point k-mesh for the density of states, spin-polarised): 4.7 min on 16 vCPUs (AMD EPYC)."]}}